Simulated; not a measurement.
{"what": "Modifying a surface, as before an etch: N replaced by 3 Br, on bare AlN(10-10)", "coverage": "4 exchanges in the cell, which is 4.3 per nm², or 2/3 for each (1×1) cell of the unreconstructed face", "series": "The coverage changes, through 1, 2, 3 and 4 in the cell.", "method": "Plane-wave PAW DFT in our DFT code, with a smooth cutoff centred on 570 eV, a Γ-centred 2×2 mesh, a dipole correction, and Gaussian smearing of 0.02 eV, extrapolated to zero. Slabs and gases were relaxed in r²SCAN+rVV10. RPBE, rev-vdW-DF2 and HSE06 are single points on the r²SCAN+rVV10 structures and lattice, and of those only rev-vdW-DF2 has dispersion. The cell keeps the untreated lattice, so a modified layer can be strained. Energies have no zero-point, thermal or spin–orbit terms, and none is a barrier. Each slab's energy had a search for lower electronic states, spin-polarised ones included (a lighter one in HSE06). Each gas is the lowest of a few shapes, in each functional's own lowest spin, which needn't be the measured ground state.", "starting_surface": "Al₄₈N₄₈, over 92.6 Å². The slab was cut from the bulk crystal, with 4 bilayers and a bare, relaxed back. The lowest 2 are held.", "search": "Basin hopping with short anneals, on the learned potentials PET-MAD-XS and PET-MAD-S (1.6), which have no spin, tried 11,605 structures, with the added atoms on the surface, in its bonds and beneath it. From the lowest, 200 more were tried on another learned potential. The lowest structures on like materials and with other added elements were also tried here, first on a learned potential. The surface's own atoms could move, but none was added or lost beyond the exchange, which fixes only the net composition. A structure didn't count if a molecule had come off, if two like added atoms had bonded, if one lay among the held atoms, or if it stood over 6 Å above the starting top. DFT calculated 20 of them and relaxed 12, with PET-MAD-S choosing the optimiser's steps. The lowest in this cell needn't be the real surface's form, nor one that it can reach.", "known_errors": "This surface's values haven't been checked against measurements. On elemental metals, r²SCAN+rVV10 overbound 14 measured adatoms by a mean 12% of their bonds (0.41 eV), and RPBE erred by 5%. Against nine measured enthalpies of reactions among main-group gases, the bare electronic energies were off by a mean 2% (0.16 eV) in r²SCAN+rVV10, 8% in RPBE, 5% in rev-vdW-DF2 and 2% in HSE06. Against four of tungsten's fluorides, which also lack spin–orbit coupling, r²SCAN+rVV10 overbound by a mean 7% (0.9 eV). Removal energies haven't been checked against measurements, and aren't etch rates. They can jump by several eV between coverages, with how well the hole heals. Of about 1,600 whose remaining atoms another calculation also reached, a fifth were over 10% lower with the rest in its lowest known form. RPBE's removal energies can be far below the others'. In one test each on Si, TiN and HfO₂, relaxing the slabs in RPBE at its own volume raised them by 1, 5 and 19% (up to 0.65 eV), which closed under a fifth of that difference. A second search, twice as hard and from another seed, ended over 0.05 eV a cell above or below the first in 3 of 78 plain overlayers, and in 33 of 76 rebuilt layers. Those 33 differed by a median 3% of the mean reaction energy (0.04 eV), and four by over 10%. On the same structures and one k-point, VASP differed from our DFT code by a mean 0.7% in both 173 reaction energies (0.01 eV) and 100 removal energies (0.03 eV). Lower structures can still have been missed. A rebuilt layer's shift of levels depends on the structure that its search ended in, which all the methods share. In 76 such layers a second search moved it by a mean 22% (0.24 eV) in r²SCAN+rVV10, and by up to 2 eV, with a change of sign. It moved 78 plain overlayers' shifts by a mean 4%, and seven of those by 0.05 to 0.5 eV.", "lowest_structure_in_r²SCAN+rVV10": "Back bonds broken in the cell, besides those of the atoms that were exchanged: 1. Added atoms that lie beneath a neighbour: 2. Atoms other than H, N, O, S and halogens that lie over 1.2 Å from the starting places that they best match: 1 Al (up to 6.2 Å; 1 lifted by over 1.5 Å, and at most 5.6). New bonds among the surface's own atoms: 3 Al–N.", "reaction_energies_eV (negative is downhill)": [{"reaction": "N(surface) + 3 HBr(g) → 3 Br(surface) + NH₃(g)", "mean_from_the_starting_surface": {"r²SCAN+rVV10": -3.28, "RPBE": -2.16, "rev-vdW-DF2": -2.96, "HSE06": -2.78}, "methods_on_its_sign": "they agree", "mean_from_3_to_4_in_the_cell": {"RPBE": -0.77, "rev-vdW-DF2": -1.17, "HSE06": -1.03}}, {"reaction": "N(surface) + 3/2 Br₂(g) → 3 Br(surface) + 1/2 N₂(g)", "mean_from_the_starting_surface": {"r²SCAN+rVV10": -3.85, "RPBE": -2.78, "rev-vdW-DF2": -3.45, "HSE06": -3.3}, "methods_on_its_sign": "they agree"}], "taking_off_an_atom": {"about": "The energy to take one atom of the surface into the gas, alone or with ligands from within 5 Å. PET-MAD-S ranked up to 12 unlike atoms that have enough within that reach, mostly with only their own and the nearest others, and DFT relaxed what the easiest of those left behind. That had no further search, so each value is an upper bound on its reaction's energy in this cell. A lone atom was taken from a modified site. Bonds and moves are net changes, since a like atom can drop into the hole. Only these products were tried.", "from_this_surface": [{"leaves_as": "AlBr₃(g)", "its_unpaired_electrons_in_r²SCAN+rVV10": 0, "energy_eV": {"RPBE": -0.22, "rev-vdW-DF2": 0.54, "HSE06": 0.08}, "methods_on_the_sign": "they disagree, though the two with dispersion agree", "bonds_cut": {"Al–Br": 1}, "its_ligands": "It had 3 of its 3 ligands already.", "atoms_tried": 1, "largest_move_of_the_rest_Å": 0.22}]}, "the_modified_layer": {"about": "All in r²SCAN+rVV10, as means over each group. For the surface's own atoms, two numbers are the values before and after the modification. Bonds are judged by distance. A back bond joins two of the starting surface's atoms, other than H and terminal groups, and counts as broken once it's 25% longer or another atom has gone into it. ICOHP (more negative for a stronger covalent bond, and not a bond energy) and the bond order ICOBI come from our DFT code's own, still provisional projection, and compare only between bonds of the same elements. Bader's charges are left out where their basins are in doubt. Löwdin's depend on the projection, and show only trends.", "added_atoms": [{"atoms": "6 Br, bonded to 1 Al", "height_over_those_Å": 1.25, "Bader_charge_e": -0.78, "Löwdin_charge_e": -0.21, "Br–Al": {"length_Å": 2.253, "range_Å": [2.23, 2.29], "ICOHP_eV": -6.86, "ICOBI": 0.95}}, {"atoms": "4 Br, bonded to 2 Al", "height_over_those_Å": 1.49, "Bader_charge_e": -0.82, "Löwdin_charge_e": -0.03, "Br–Al": {"length_Å": 2.466, "range_Å": [2.35, 2.69], "ICOHP_eV": -4.4, "ICOBI": 0.56}}, {"atoms": "2 Br, bonded to 3 Al, with at least one of those over 0.6 Å above it", "height_over_those_Å": 0.36, "Bader_charge_e": -0.87, "Löwdin_charge_e": 0.01, "Br–Al": {"length_Å": 2.568, "range_Å": [2.46, 2.82], "ICOHP_eV": -3.36, "ICOBI": 0.41}}], "lowest_and_highest_added_atom_over_the_starting_top_Å": [-0.48, 5.52], "mean_distance_to_the_nearest_like_added_atom_Å": {"Br": 3.46}, "the_surface's_atoms": [{"atoms": "5 Al, bonded to 1 Br of the added atoms", "rise_Å": 0.05, "Bader_charge_e": [2.47, 2.47], "change_of_Löwdin_charge_e": -0.14, "back_bonds_an_atom": {"before": 3.6, "kept": 2.8, "lost_in_the_exchange": 0.8, "new": {"N": 0.2}}, "kept_back_bonds": {"to": "N", "length_Å": [1.864, 1.863], "ICOHP_eV": [-5.81, -5.65], "ICOBI": [0.647, 0.62]}}, {"atoms": "4 Al, bonded to 2 Br of the added atoms", "rise_Å": 0.44, "Bader_charge_e": [2.45, 2.45], "change_of_Löwdin_charge_e": -0.24, "back_bonds_an_atom": {"before": 3.2, "kept": 2.0, "lost_in_the_exchange": 1.2, "new": {"N": 0.2}}, "kept_back_bonds": {"to": "N", "length_Å": [1.84, 1.879], "ICOHP_eV": [-6.05, -5.55], "ICOBI": [0.712, 0.644]}}, {"atoms": "1 Al, bonded to 3 Br of the added atoms", "rise_Å": 0.46, "Bader_charge_e": [2.43, 2.47], "change_of_Löwdin_charge_e": -0.22, "back_bonds_an_atom": {"before": 3.0, "kept": 2.0, "lost_in_the_exchange": 1.0, "new": {"N": 1.0}}, "kept_back_bonds": {"to": "N", "length_Å": [1.834, 1.898], "ICOHP_eV": [-5.93, -5.22], "ICOBI": [0.679, 0.563]}}, {"atoms": "1 lifted Al, bonded to 4 Br of the added atoms", "rise_Å": 5.56, "Bader_charge_e": [2.5, 2.36], "change_of_Löwdin_charge_e": -0.38, "back_bonds_an_atom": {"before": 4.0, "kept": 0.0, "broken": 1.0, "lost_in_the_exchange": 3.0}}], "broken_back_bonds_in_the_cell": 1}, "levels_eV": {"about": "The edges are the highest filled and lowest empty levels on the mesh, from the vacuum over the top face. The whole slab's are often states of its untreated back, so the upper half's take only levels with a third or more of their weight above about the starting slab's middle, and can jump by 1 eV or more as a level crosses that share. They are a thin slab's, which may be surface states, and aren't the bulk's ionisation energy or electron affinity.", "edges": {"r²SCAN+rVV10": {"before": {"whole_slab": [-5.83, -2.68], "upper_half": [-5.83, -2.68]}, "after": {"whole_slab": [-7.66, -5.13], "upper_half": [-7.66, -3.86]}}, "HSE06": {"before": {"whole_slab": [-6.3, -2.43], "upper_half": [-6.3, -2.43]}, "after": {"whole_slab": [-8.19, -4.99], "upper_half": [-8.19, -3.73]}}}, "rise_of_the_vacuum_level_over_the_held_atoms'_potential": {"RPBE": 2.48, "rev-vdW-DF2": 2.33, "HSE06": 2.69}}, "other_structures": {"others_that_r²SCAN+rVV10_relaxed_to_within_0.01_to_0.2_eV_a_cell": 1}, "structure": {"about": "Relaxed in r²SCAN+rVV10, in Cartesian Å, and without its 48 deepest atoms.", "cell": [[10.556, 0.0, 0.0], [-4.685, 8.773, 0.0], [0.0, 0.0, 28.0]], "added": ["Br 6.23 4.86 16.38", "Br -0.97 6.72 16.34", "Br -4.20 8.53 15.22", "Br 8.03 1.45 13.54", "Br 0.90 3.18 13.45", "Br 0.28 8.37 13.21", "Br -2.71 5.66 13.19", "Br 4.53 4.13 13.13", "Br 1.83 0.11 11.74", "Br 4.88 7.36 11.74", "Br 2.02 6.01 11.55", "Br -0.80 1.55 10.38"], "others": ["Al -3.11 6.60 15.66", "Al 7.49 1.70 11.39", "Al 0.39 3.53 11.29", "Al 6.03 5.10 11.11", "Al 3.46 3.59 11.09", "Al -1.88 6.67 11.08", "Al 5.04 0.16 10.99", "N 6.97 3.33 10.80", "N -0.78 4.84 10.79", "N 4.28 1.84 10.70", "N 6.83 0.32 10.19", "N 1.84 3.14 10.13", "Al 3.22 7.54 10.09", "N 7.33 5.96 10.02", "N -0.52 7.56 10.02", "N 4.62 4.53 9.99", "Al 2.66 1.43 9.96", "Al 8.24 4.32 9.91", "Al 0.31 5.93 9.87", "Al 5.50 2.88 9.81", "N 3.39 6.86 8.35", "Al 6.99 6.64 8.30", "Al 4.30 5.15 8.29", "Al 1.59 3.66 8.28", "Al 6.64 0.73 8.24", "Al -0.82 8.06 8.21", "N 2.97 0.95 8.19", "N 0.71 5.34 8.19", "N -4.41 8.25 8.16", "N 8.51 3.83 8.13", "N 5.77 2.37 8.08", "Al -1.18 2.21 8.03", "Al 4.56 8.04 7.36", "N 3.21 3.90 7.35", "N 0.86 8.26 7.35", "N -1.87 6.79 7.34", "N 5.93 5.35 7.34", "Al 1.78 6.61 7.34", "Al 1.32 0.69 7.34", "N 8.28 0.92 7.33", "N 0.50 2.43 7.33", "Al 4.08 2.21 7.31", "Al -0.98 5.14 7.31", "Al 6.82 3.70 7.29"]}, "run_times": ["r²SCAN+rVV10 relaxation of the starting surface in our DFT code, with other functionals' single points (96 atoms): 544 s on 16 vCPUs (Intel Xeon).", "r²SCAN+rVV10 relaxations of a gas in our DFT code, with other functionals' single points, 5 runs (2 to 4 atoms): 55 to 321 s each on 8 vCPUs (AMD EPYC).", "relaxations with the treatment undone, on the learned potential PET-MAD-S (1.6): 131 s on 16 vCPUs (Intel Xeon).", "HSE06 single points in our DFT code, from r²SCAN+rVV10's states, 2 runs (96 to 104 atoms): 465 to 525 s each on 32 vCPUs (AMD EPYC, AMD EPYC 9755).", "basin hopping on the learned potentials PET-MAD-XS and PET-MAD-S (1.6), 2 runs (104 atoms): 1,878 to 2,701 s each on 16 vCPUs (AMD EPYC).", "random changes to structures, with no calculation: 8 s on 4 vCPUs (Intel Xeon).", "relaxations with a learned potential, and not DFT, 4 runs (104 atoms): 1 to 39 s each on one shared H100.", "r²SCAN+rVV10 relaxations of a coverage's candidates in our DFT code, with other functionals' single points (104 atoms): 1,206 s on 16 vCPUs (AMD EPYC).", "r²SCAN+rVV10 relaxations of the surfaces that products leave behind, in our DFT code, with other functionals' single points (100 atoms): 268 s on 16 vCPUs (Intel Xeon)."]}